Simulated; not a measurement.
{"formula": "NaScCl4", "space_group": "Pbcn", "property": "spin–orbit splittings at the band edges", "method": {"name": "r²SCAN with spin–orbit coupling", "program": "dft", "known_error": "In our tests on 11 semiconductors with no atom heavier than tellurium, r²SCAN's split-off energies were typically 5% under the measured ones (in Carrier and Wei, arXiv:cond-mat/0403409), while its gaps are usually too narrow, and its spin splittings have had only one test against measurement (Sakano et al., arXiv:1205.3005)."}, "notes": ["The bands, and so the gap, were made self-consistent with spin–orbit coupling, with no atom moved.", "The crystal has an inversion, which with time reversal keeps every level twofold, so no band's spins are split.", "Coordinates of k are in the reciprocal axes of the conventional cell.", "The remaining notes are on the crystal's structure and ground state.", "The gap of a halide in r²SCAN+rVV10 is typically 25 to 35% too narrow, by our tests."], "caution": "The crystal's structure or ground state is in some doubt; see the notes after the results.", "values": {"r²SCAN_gap_without_the_coupling_eV": 4.22, "r²SCAN_gap_with_the_coupling_eV": 4.22, "valence_top_at": "Γ", "conduction_bottom_at": "near k = (0, 0.04, 0.46)", "valence_spin_splitting_meV": 0, "valence_spin_splitting_coefficient_α_eV_Å": 0, "conduction_spin_splitting_meV": 0, "conduction_spin_splitting_coefficient_α_eV_Å": 0}, "structure": {"cell": {"a": 6.092, "b": 15.35, "c": 6.347}, "sites": [["Na", "4c", 0, 0.1797, 0.25], ["Sc", "4c", 0, 0.4289, 0.25], ["Cl", "8d", 0.2298, 0.4498, 0.574], ["Cl", "8d", 0.239, 0.3205, 0.1038]], "relaxed_in": "r²SCAN+rVV10", "starting_structure": "a measured one from the Crystallography Open Database"}, "ground_state": {"method": "r²SCAN+rVV10", "program": "dft", "energy_above_hull_meV_per_atom": 1, "magnetic_order": "none"}, "notes_on_the_results": {"notes": ["Without the coupling, neither edge is a threefold level that lies clear of the other bands, so no split-off energy is given.", "The remaining notes are on the crystal's structure and ground state.", "Learned potentials relaxed some other structures of this formula and put them higher, and DFT didn't calculate them, so one may still be lower."]}, "run_times": {"this_property": ["r²SCAN single point (24 atoms, 18 k-points): 14 s on 4 vCPUs (AMD EPYC).", "r²SCAN single point (24 atoms, 72 k-points): 11 s on 16 vCPUs (AMD EPYC).", "r²SCAN single point with band energies, 3 runs (24 atoms, 18 k-points): from 10 s (bands at 17 k-points) to 16 s (bands at 49 k-points) on 16 vCPUs (AMD EPYC), summing to 38 s.", "r²SCAN+SOC single point with band energies (24 atoms, 18 k-points, with a search for the band edges over many further k-points): 21 s on 16 vCPUs (AMD EPYC).", "Together these used 20 vCPU-minutes."]}}